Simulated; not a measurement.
{"formula": "MgIrSn", "space_group": "Pnma", "property": "plasma frequency and Fermi velocity", "method": {"name": "r²SCAN", "program": "The DFT code and BoltzTraP2 26.3.1", "known_error": "In our tests on 28 metals, its plasma frequencies missed the measured ones by 13% in the median and were mostly too high, most of all in the magnets Fe and FeSn, at 1.7 and 2.6 times the measured."}, "notes": ["BoltzTraP2 interpolated the bands from 968 irreducible k-points. The sums over the Fermi surface are at 300 K, without spin–orbit coupling. The plasma frequency is Drude's, unscreened. All electrons are taken to have one mean free path λ, which isn't calculated. Correlations that make electrons heavier are left out."], "structure": {"cell": {"a": 8.741, "b": 4.476, "c": 6.335}, "sites": [["Mg", "4c", 0.1248, 0.25, 0.2286], ["Ir", "4c", 0.3827, 0.25, 0.9816], ["Sn", "4c", 0.1554, 0.25, 0.7119]], "relaxed_in": "r²SCAN", "starting_structure": "a calculated one from the Alexandria database"}, "values": {"plasma_frequency_eV": 3.72, "rms_fermi_velocity_1e5_m_per_s": 5.6, "resistivity_times_mean_free_path_1e-16_ohm_m2": 20.6, "lowest_plasma_frequency_eV": 2.61, "highest_plasma_frequency_eV": 4.91, "resistivity_times_mean_free_path_along_best_axis_1e-16_ohm_m2": 11.8, "resistivity_times_mean_free_path_along_worst_axis_1e-16_ohm_m2": 41.8}, "ground_state": {"method": "r²SCAN", "program": "dft", "energy_above_hull_meV_per_atom": 0, "magnetic_order": "none"}, "notes_on_the_results": {"notes": ["The plasma frequency is 4.91 eV along b, 3.26 along a and 2.61 along c, with a root mean square of 3.72. On their own k-mesh, these sums have 0.35 states per eV and atom at the Fermi level.", "The resistivity times λ is 11.8 × 10⁻¹⁶ Ω m² along b, 26.9 along a and 41.8 along c, with a harmonic mean of 20.6."]}, "run_times": {"this_property": ["r²SCAN single point with band energies, 7 runs (12 atoms, 200 k-points): from 11 s (bands at 69 k-points) to 40 s (bands at 968 k-points) on 16 vCPUs, summing to 2.2 min.", "BoltzTraP2, band interpolation and Boltzmann transport, 4 runs (12 atoms, 6 bands): from 4 s (69 irreducible k-points) to 8 s (968 irreducible k-points) on 4 vCPUs (AMD EPYC), summing to 22 s.", "Together these used 37 vCPU-minutes."]}}